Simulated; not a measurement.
{"property": "core-level binding energies and their shifts (XPS)", "surface": "hydroxylated monoclinic ZrO₂(-111), with 4.5 bridging OH per nm²", "species": "Si(OEt)4 (tetraethoxysilane), adsorbed whole. 3 of its O are each bonded to 1 Zr of the surface; its Si is bonded to 1 O of the surface. It accepts 2 hydrogen bonds. Within the slab 1 Zr–O bond opened and 1 Zr–O bond formed.", "structure_from": "r²SCAN+rVV10 in our DFT code relaxed it, after a search with a learned potential. It's the lowest structure found in which the adsorbate stays whole, and its reactions, which may lead lower, weren't searched for. In that functional it lies at -2.55 eV from the clean slab and the free adsorbate.", "series": ["Core levels after adsorption of the compounds SiX4 on hydroxylated monoclinic ZrO₂(-111), with 4.5 bridging OH per nm², changing the ligands", "Core levels after adsorption of Si(OEt)4 on hydroxylated crystalline oxides, changing the oxide", "Core levels after adsorption of Si(OEt)4 on monoclinic ZrO₂(-111), changing how the surface is ended"], "slab": "The slab was cut from the bulk crystal, with 3 trilayers, of which the lowest is held. Water was split on it, at places that were sought with the learned potential PET-MAD and ranked in r²SCAN+rVV10. Its back has the same ending, which is held too. Here its cell has 32 H, 82 O, 36 Zr, Si and 8 C in all, on 1.33 nm², which makes 0.75 of the added species per nm². Every OH bridges two Zr, whereas half of those on the like face of HfO₂ are terminal, so the two differ in their sites as well as their cation.", "definition": "A binding energy is the energy that takes one electron out of that atom's core shell, with the other electrons relaxed and the nuclei held, as in the main line of an X-ray photoelectron spectrum (XPS). It counts from the clean face's vacuum level, with the substrate's own lines held where they are on the clean face, as spectra are aligned in practice. A measured spectrum counts from the sample's Fermi level, and so lies several eV lower, so it's the distances between the lines here, the substrate's included, that compare with one. A shift is this line less the other, so that a positive one is a higher binding energy. Its initial-state part is the change in the depth of the shell's Kohn–Sham level without a hole, and its final-state part is the rest, which is negative where the hole is better screened. Satellites, multiplets and vibrations are left out.", "method": "Plane-wave PAW DFT in VASP 6.6.1, in r²SCAN, HSE06 and PBEsol, all on that one structure, with a cutoff of 450 eV, real-space projectors, Gaussian smearing of 0.05 eV, the Γ point, and the Coulomb kernel cut off across the vacuum. The PAW files are H, O, Zr_sv, Si_GW and C. Each energy is the difference of two self-consistent total energies, with and without the hole (ΔSCF). The hole is spherical and has no spin, and the rest of the core is frozen. The runs have no spin. The electron leaves the slab. Our own classical correction turns the thin slab, with a hole in every cell, into a thick solid with one hole. It treats the hole as a charge in a layered dielectric (after Komsa and Pasquarello, Phys. Rev. Lett. 110, 095505, 2013), whose permittivity is the slab's own answer to a field in r²SCAN. With a hole the bands' fillings are held, with few or no empty bands, so VASP's warnings of too few bands and of their order are expected. The energy is minimised until a step gains under 3 meV, or for at most 16 steps (twice, if those still gain over 30), in PBEsol from the ground state's orbitals, and then in each other functional from the last one's. That aims at the state which grows out of the ground state, though where the hole pulls an empty level down, electrons can drift into it. Charges are Bader's, from critic2, and count the hole's own. They're only a rough guide to a shift, since a hole makes its atom's basin swell, and the border between two atoms of one element moves easily. So a species' gain of Bader electrons overstates what the hole draws from the slab, most of all where its atom is bonded to the surface. A bond here is a distance within about 0.4 Å of the sum of two covalent radii.", "scale": "The calculation gives only differences, so each functional is made to match one measured line of each element, which no shift depends on: Si 2p3/2 at 107.1 eV in SiH4 gas (our estimate from the 107.3 eV that Ozaki et al., 2016 give for Si 2p, which we take for the doublet's centre); O 1s at 539.9 eV in H2O gas (as given by Ozaki et al., 2016); C 1s at 290.84 eV in CH4 gas (as given by Wang and Chong, 2025); Zr 3d5/2 at 178.8 eV from the Fermi level in zirconium (as given by the X-Ray Data Booklet), with HSE06 made to match r²SCAN on ZrCl4 gas instead. ", "known_errors": "Our lab check was on OH, water and small molecules on oxides, half of them on TiO₂. r²SCAN missed 14 measured shifts between two lines of one element in one sample by 0.30 eV on average, or 11% of their mean size (HSE06 by 0.31 eV and PBEsol by 0.29 eV), and by 1.1 at most, and had the right sign in 14 of the 14 of 0.2 eV or more. It missed 4 distances between lines of unlike elements by 0.34 eV on average, or 0.16% (HSE06 by 0.26 eV and PBEsol by 0.53 eV), and by 0.5 at most. That met our own marks. It had no case like this one, with such a species on this sort of substrate, so these values' errors may be larger. A transition metal's own line in a compound is less sure: r²SCAN missed 6 measured shifts of Ti, Cr, Fe and Co between gases by 0.45 eV on average, or 18% (HSE06 by 0.30 eV). The scale of Zr is set in a metallic crystal, and carries over to other materials less well. On such scales r²SCAN's binding energies of gases were off from measurements by -0.1 to +0.1 eV for Sn, -1.2 to -0.3 eV for Ti, -1.1 to -0.3 eV for Cr, +0.3 to +0.4 eV for Fe and +0.2 to +0.9 eV for Co (at most 0.3%), and no other element was tested. A distance between such a line and another element's has that error too, and shifts between like compounds should be surer. On the molecules by which we chose the PAW files, r²SCAN's shifts differed on average from those of all-electron PySCF, whose whole core relaxes, by 0.18 eV for Si (7%; 6 molecules; 0.11 eV in the final-state part alone), 0.03 eV for O (2%; 8 molecules; 0.05 eV in the final-state part alone), 0.05 eV for C (1%; 10 molecules; 0.03 eV in the final-state part alone) and 0.05 eV for Zr (2%; 4 molecules; 0.05 eV in the final-state part alone). In tests on a few insulators and semiconductors, a line moved by 0.03 eV on average and 0.16 at most with the holes twice as far apart, at the same coverage (21 holes, in PBEsol); by 0.03 eV on average and 0.10 at most with a thicker slab (9 holes, in PBEsol); by 0.01 eV on average and 0.08 at most with a finer k-mesh (15 holes, in PBEsol); by 0.03 eV on average and 0.13 at most with a cutoff of 600 eV and exact projectors (9 holes, in r²SCAN). Between our thin slabs of one compound, the distance of the substrate's own lines from each other varies by up to about 0.4 eV (0.7 in SrTiO₃). No shift of a surface species from a free molecule was checked against measurements, and such a one also has the error of the face's vacuum level. The lines are for this coverage, and include the field of the species in the other cells. In three PBEsol tests outside metals, a quarter of the coverage moved a line by 0.14 to 0.37 eV, or 14 to 27% of the species' change to the vacuum level. A line also depends on its structure: bonds 0.02 Å shorter moved one molecule's Hf 4f by 0.22 eV.", "not_calculated": "The lines of 1 further sort of atom in or beside the species.", "substrate": {"about": "Its own lines are of a hole on one atom near the clean slab's middle, which is only 5 Å under its outermost atoms, moved by their initial-state shifts to the mean of that element's atoms there.", "binding_energy_eV": {"Zr 3d5/2": {"r²SCAN": 186.1, "HSE06": 186.12, "PBEsol": 185.78}, "O 1s": {"r²SCAN": 534.66, "HSE06": 534.63, "PBEsol": 534.83}}, "standard_deviation_of_those_atoms'_levels_in_r²SCAN_eV": {"Zr": 0.05, "O": 0.22}, "electronic_permittivity_in_the_slab's_middle_in_r²SCAN": 4.9, "change_of_the_vacuum_level_from_the_clean_face's_in_r²SCAN_eV": -0.76}, "lines": [{"line": "Si 2p3/2", "atom": "Si1", "which_is": "Si in Si(OEt)4, bonded to 4 O, and to O of the surface", "atoms_like_it_with_itself": 1, "bond_lengths_ang": {"O": [1.69, 1.7, 1.73, 1.78], "surface O": [1.74]}, "height_over_the_clean_face's_outermost_heavy_atom_ang": 0.9, "binding_energy_eV": {"r²SCAN": 107.65, "HSE06": 107.73, "PBEsol": 107.41}, "shifts": [{"from": "free Si(OEt)4's Si bonded to 4 O", "eV": {"r²SCAN": 0.15, "HSE06": 0.18, "PBEsol": 0.05}, "initial-state_part_in_r²SCAN_eV": 1.58, "final-state_part_in_r²SCAN_eV": -1.43}], "in_r²SCAN": {"bader_charge_without_and_with_the_hole_e": [3.2, 3.31], "species'_gain_of_bader_electrons_with_the_hole": 0.28, "correction_for_the_hole's_images_already_included_eV": 2.68}}, {"line": "O 1s", "atom": "O2", "which_is": "O in Si(OEt)4, bonded to C and Si, and to Zr of the surface", "atoms_like_it_with_itself": 3, "bond_lengths_ang": {"C": [1.45], "Si": [1.73], "surface Zr": [2.33]}, "height_over_the_clean_face's_outermost_heavy_atom_ang": 0.7, "binding_energy_eV": {"r²SCAN": 537.14, "HSE06": 537.15, "PBEsol": 537.21}, "shifts": [{"from": "the substrate's own line", "eV": {"r²SCAN": 2.48, "HSE06": 2.51, "PBEsol": 2.38}, "initial-state_part_in_r²SCAN_eV": 1.46, "final-state_part_in_r²SCAN_eV": 1.02}, {"from": "free Si(OEt)4's O bonded to C and Si", "eV": {"r²SCAN": -0.42, "HSE06": -0.39, "PBEsol": -0.46}, "initial-state_part_in_r²SCAN_eV": 1.13, "final-state_part_in_r²SCAN_eV": -1.55}], "in_r²SCAN": {"bader_charge_without_and_with_the_hole_e": [-1.37, -0.8], "species'_gain_of_bader_electrons_with_the_hole": 0.16, "range_of_the_like_atoms'_initial-state_shifts_from_this_one_eV": [-0.02, 0.23], "correction_for_the_hole's_images_already_included_eV": 2.67}}, {"line": "C 1s", "atom": "C3", "which_is": "C in Si(OEt)4, bonded to 2 H, O and C", "atoms_like_it_with_itself": 4, "bond_lengths_ang": {"H": [1.09, 1.09], "O": [1.45], "C": [1.51]}, "height_over_the_clean_face's_outermost_heavy_atom_ang": 1.7, "binding_energy_eV": {"r²SCAN": 291.42, "HSE06": 291.48, "PBEsol": 291.35}, "shifts": [{"from": "free Si(OEt)4's C bonded to 2 H, O and C", "eV": {"r²SCAN": -0.58, "HSE06": -0.56, "PBEsol": -0.64}, "initial-state_part_in_r²SCAN_eV": 0.64, "final-state_part_in_r²SCAN_eV": -1.22}], "in_r²SCAN": {"bader_charge_without_and_with_the_hole_e": [0.47, -0.59], "species'_gain_of_bader_electrons_with_the_hole": 0.12, "range_of_the_like_atoms'_initial-state_shifts_from_this_one_eV": [-0.19, 0.23], "correction_for_the_hole's_images_already_included_eV": 2.75}}, {"line": "O 1s", "atom": "O4", "which_is": "O in Si(OEt)4, bonded to C and Si", "atoms_like_it_with_itself": 1, "bond_lengths_ang": {"C": [1.41], "Si": [1.69]}, "height_over_the_clean_face's_outermost_heavy_atom_ang": 2.6, "binding_energy_eV": {"r²SCAN": 536.78, "HSE06": 536.78, "PBEsol": 536.88}, "shifts": [{"from": "the substrate's own line", "eV": {"r²SCAN": 2.12, "HSE06": 2.14, "PBEsol": 2.05}, "initial-state_part_in_r²SCAN_eV": 0.62, "final-state_part_in_r²SCAN_eV": 1.5}, {"from": "free Si(OEt)4's O bonded to C and Si", "eV": {"r²SCAN": -0.78, "HSE06": -0.76, "PBEsol": -0.78}, "initial-state_part_in_r²SCAN_eV": 0.29, "final-state_part_in_r²SCAN_eV": -1.07}], "in_r²SCAN": {"bader_charge_without_and_with_the_hole_e": [-1.38, -0.79], "species'_gain_of_bader_electrons_with_the_hole": 0.14, "correction_for_the_hole's_images_already_included_eV": 2.9}}, {"line": "C 1s", "atom": "C5", "which_is": "C in Si(OEt)4, bonded to 3 H and C", "atoms_like_it_with_itself": 4, "bond_lengths_ang": {"H": [1.09, 1.09, 1.09], "C": [1.51]}, "height_over_the_clean_face's_outermost_heavy_atom_ang": 2.7, "binding_energy_eV": {"r²SCAN": 289.97, "HSE06": 290.0, "PBEsol": 289.93}, "shifts": [{"from": "free Si(OEt)4's C bonded to 3 H and C", "eV": {"r²SCAN": -0.46, "HSE06": -0.44, "PBEsol": -0.51}, "initial-state_part_in_r²SCAN_eV": 0.54, "final-state_part_in_r²SCAN_eV": -1.0}], "in_r²SCAN": {"bader_charge_without_and_with_the_hole_e": [0.04, -1.1], "species'_gain_of_bader_electrons_with_the_hole": 0.11, "range_of_the_like_atoms'_initial-state_shifts_from_this_one_eV": [-0.11, 0.35], "correction_for_the_hole's_images_already_included_eV": 2.89}}, {"line": "Zr 3d5/2", "atom": "Zr6", "which_is": "surface Zr bonded to 7 O, and to O of the species", "atoms_like_it_with_itself": 1, "bond_lengths_ang": {"O": "2.01 to 2.38", "species O": [2.56]}, "height_over_the_clean_face's_outermost_heavy_atom_ang": -1.7, "binding_energy_eV": {"r²SCAN": 186.4, "HSE06": 186.44, "PBEsol": 186.06}, "shifts": [{"from": "the substrate's own line", "eV": {"r²SCAN": 0.3, "HSE06": 0.32, "PBEsol": 0.28}, "initial-state_part_in_r²SCAN_eV": 0.26, "final-state_part_in_r²SCAN_eV": 0.04}], "in_r²SCAN": {"bader_charge_without_and_with_the_hole_e": [2.65, 2.7], "correction_for_the_hole's_images_already_included_eV": 2.37}}, {"line": "O 1s", "atom": "O7", "which_is": "surface O bonded to 3 Zr, and to Si of the species", "atoms_like_it_with_itself": 1, "bond_lengths_ang": {"Zr": [2.28, 2.28, 2.38], "species Si": [1.74]}, "height_over_the_clean_face's_outermost_heavy_atom_ang": -0.8, "binding_energy_eV": {"r²SCAN": 535.55, "HSE06": 535.59, "PBEsol": 535.69}, "shifts": [{"from": "the substrate's own line", "eV": {"r²SCAN": 0.89, "HSE06": 0.95, "PBEsol": 0.86}, "initial-state_part_in_r²SCAN_eV": 0.44, "final-state_part_in_r²SCAN_eV": 0.45}], "in_r²SCAN": {"bader_charge_without_and_with_the_hole_e": [-1.47, -0.88], "correction_for_the_hole's_images_already_included_eV": 2.49}}, {"line": "Zr 3d5/2", "atom": "Zr8", "which_is": "surface Zr bonded to 6 O, and to O of the species", "atoms_like_it_with_itself": 2, "bond_lengths_ang": {"O": [2.04, 2.07, 2.09, 2.15, 2.26, 2.28], "species O": [2.33]}, "height_over_the_clean_face's_outermost_heavy_atom_ang": -1.6, "binding_energy_eV": {"r²SCAN": 186.21, "HSE06": 186.25, "PBEsol": 185.89}, "shifts": [{"from": "the substrate's own line", "eV": {"r²SCAN": 0.11, "HSE06": 0.13, "PBEsol": 0.1}, "initial-state_part_in_r²SCAN_eV": 0.03, "final-state_part_in_r²SCAN_eV": 0.08}], "in_r²SCAN": {"bader_charge_without_and_with_the_hole_e": [2.66, 2.72], "range_of_the_like_atoms'_initial-state_shifts_from_this_one_eV": [0.0, 0.24], "correction_for_the_hole's_images_already_included_eV": 2.37}}, {"line": "Zr 3d5/2", "atom": "Zr9", "which_is": "surface Zr bonded to 8 O", "atoms_like_it_with_itself": 1, "bond_lengths_ang": {"O": "2.08 to 2.30"}, "height_over_the_clean_face's_outermost_heavy_atom_ang": -1.9, "binding_energy_eV": {"r²SCAN": 186.31, "HSE06": 186.33, "PBEsol": 185.97}, "shifts": [{"from": "the substrate's own line", "eV": {"r²SCAN": 0.21, "HSE06": 0.21, "PBEsol": 0.19}, "initial-state_part_in_r²SCAN_eV": 0.18, "final-state_part_in_r²SCAN_eV": 0.03}], "in_r²SCAN": {"bader_charge_without_and_with_the_hole_e": [2.67, 2.71], "correction_for_the_hole's_images_already_included_eV": 2.35}}], "agreement_of_the_functionals": {"shifts_whose_sign_they_agree_on": 10, "shifts_whose_sign_they_disagree_on": 0, "other_shifts_within_0.1_eV_of_zero_in_one_or_more": 1, "their_mean_span": "0.07 eV, or 9% of the shifts' mean size"}, "clean_face's_top_atoms'_binding_energies_in_r²SCAN_eV": ["O bonded to H and 2 Zr, 0.0 Å deep: 535.68", "O bonded to H and 2 Zr, 0.3 Å deep: 536.22", "Zr bonded to 7 O, 1.2 Å deep: 186.55", "O bonded to 3 Zr, 1.2 Å deep: 534.07", "Zr bonded to 6 O, 1.7 Å deep: 185.88", "O bonded to 4 Zr, 2.6 Å deep: 534.58", "Zr bonded to 7 O, 2.0 Å deep: 186.24", "O bonded to 3 Zr, 1.8 Å deep: 534.34", "O bonded to 3 Zr, 2.8 Å deep: 534.17"], "structure": {"about": "In Å, with z along the outward normal. The atoms with lines are numbered, and the rest of the species and the slab's nearest atoms follow.", "cell_ang": [[11.97, 0.0, 0.0], [-4.981, 11.115, 0.0], [0.0, 0.0, 26.0]], "atoms": ["Si1 0.00 0.00 0.00", "O2 0.76 -1.55 -0.18", "C3 -2.65 0.11 0.83", "O4 0.01 -0.02 1.69", "C5 -2.89 -1.05 1.78", "Zr6 -1.99 0.63 -2.59", "O7 0.17 0.14 -1.72", "Zr8 0.63 -1.96 -2.46", "Zr9 -1.82 3.89 -2.80", "C 2.03 -3.20 1.13", "C 0.67 -2.63 0.78", "H 2.71 -2.45 1.52", "H 2.49 -3.67 0.26", "H 1.90 -3.97 1.90", "H 0.16 -2.25 1.67", "H 0.03 -3.39 0.33", "C 0.83 -0.70 3.83", "C 1.16 -0.05 2.51", "H 1.70 -0.67 4.50", "H 0.01 -0.18 4.32", "H 0.54 -1.75 3.71", "H 1.51 0.97 2.70", "H 1.98 -0.57 2.01", "C 1.94 3.21 1.25", "C 0.54 2.70 1.01", "O 0.51 1.71 -0.04", "H 2.61 2.40 1.55", "H 2.34 3.68 0.35", "H 1.93 3.95 2.05", "H 0.10 2.26 1.91", "H -0.10 3.53 0.68", "O -1.68 -0.20 -0.19", "H -1.99 -1.28 2.33", "H -3.67 -0.77 2.49", "H -3.23 -1.94 1.25", "H -3.57 0.37 0.29", "H -2.32 0.99 1.38", "H -1.29 2.34 -0.51", "O -3.86 0.04 -2.15", "O 0.56 -2.38 -4.46", "O 2.59 -1.34 -2.73", "O -3.16 2.37 -3.23", "H -2.98 -1.88 -0.81", "O -0.67 -3.48 -1.86", "O 1.83 -3.72 -2.13", "O 0.09 3.95 -1.82", "O -1.43 -1.38 -3.17", "O -0.58 2.07 -3.46", "O -1.99 2.32 -1.16", "O -2.98 4.81 -1.15", "O -1.50 4.02 -5.01", "O -3.49 5.08 -3.74", "O -2.32 0.41 -4.84", "O -0.86 5.91 -3.21", "Zr 1.17 2.15 -2.19", "O 2.59 3.70 -2.10", "H 3.41 1.55 -0.62", "O -3.55 -2.56 -1.19", "H -3.13 4.04 -0.59", "O 2.88 1.03 -1.23", "H 4.13 -1.33 -0.56"]}, "run_times": ["the ground state of a slab in VASP, in PBEsol and then r²SCAN and then HSE06, with its answer to a field (159 atoms): 3,590 s on 16 vCPUs (Intel Xeon).", "a core hole of a slab in VASP, in PBEsol and then r²SCAN and then HSE06, 9 runs (159 atoms): 2,009 to 4,138 s each on 16 vCPUs (AMD EPYC, Intel Xeon)."]}